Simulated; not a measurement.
{"formula": "YInSn2", "space_group": "P4/mmm", "property": "relaxed structure and formation energy", "method": {"name": "r²SCAN", "program": "dft", "known_error": "On alloys and other crystals with few anions or none in our tests, it missed measured formation enthalpies by 0.05 eV per atom and volumes by 1.5% on average. Its competing phases and elements may have used any of our builds. Put on one zero, their energies agreed within 0.13 meV per atom in nine of ten, but about one magnetic run in fifty ended in another state."}, "notes": ["A learned potential took the relaxation's first steps, and DFT finished it. No distortion of lower symmetry was looked for, except any that an order of spins or orbitals brings, so the crystal may be unstable against one.", "The values with spin–orbit coupling rest on a further run, with no atom moved. All the others leave it out.", "The hull is built from a list of measured and predicted phases of these elements, in the same method. Most of those were relaxed by a learned potential and then loosely by DFT, which in a few left the potential's cell as it was.", "In our tests the cohesive energies of 22 transition metals missed by 0.4 eV per atom on average, and a compound carries its elements' errors in proportion.", "The states at the Fermi level are averaged over about 0.1 eV.", "The formation energy is relative to hcp Y (ferromagnetic in r²SCAN, unlike the real metal; the moments lower that metal by about 40 meV per Y atom), tetragonal In and grey Sn.", "Our list of phases has no other structure of this formula, so none was compared.", "r²SCAN puts grey tin, the reference for Sn, about 0.1 eV per atom too far below white tin, the metal (against the real difference in Mehl et al., arXiv:2010.07168). So a metal's formation energy can be about 0.1 eV too high for each Sn atom, as our fit to measured intermetallics also finds, with a wide scatter. That changes its energy above the hull only where elemental Sn is a competing phase."], "values": {"formation_energy_eV_per_atom": -0.46, "energy_above_hull_meV_per_atom": 36, "cohesive_energy_eV_per_atom": 3.72, "band_gap_eV": 0.0, "states_at_fermi_level_per_eV_per_atom": 0.42, "unenhanced_sommerfeld_coefficient_mJ_per_K2_per_mol_of_atoms": 1.0, "density_g_per_cm3": 7.19, "volume_Å3_per_atom": 25.47, "magnetic_order": "none", "formation_energy_with_spin_orbit_eV_per_atom": -0.461, "band_gap_with_spin_orbit_eV": 0.0, "states_at_fermi_level_with_spin_orbit_per_eV_per_atom": 0.43, "dimensions_of_bonding": 3, "is_polar": false, "nearest_neighbours_Å": {"In–Sn": 3.28, "Y–Sn": 3.28}, "neighbours": {"Y": "8 Sn at 3.28 Å and 4 In at 3.35 Å [cuboctahedron]", "In": "8 Sn at 3.28 Å and 4 Y at 3.35 Å", "Sn": "4 Y at 3.28 Å, 4 In at 3.28 Å and 4 Sn at 3.35 Å [cuboctahedron]"}, "lowest_mixture_of_other_formulas": [{"formula": "Y2Sn5", "space_group": "Pmmn", "share_of_atoms": 0.583, "formation_energy_eV_per_atom": -0.549, "structure_is_by_analogy": true}, {"formula": "YIn3", "space_group": "Pm-3m", "share_of_atoms": 0.333, "formation_energy_eV_per_atom": -0.528, "structure_is_from": "the Materials Project"}, {"formula": "Sn", "share_of_atoms": 0.083}], "energy_above_that_mixture_meV_per_atom": 36}, "structure": {"cell": {"a": 4.733, "c": 4.548}, "sites": [["Y", "1a", 0, 0, 0], ["In", "1c", 0.5, 0.5, 0], ["Sn", "2e", 0, 0.5, 0.5]], "relaxed_in": "r²SCAN", "before_relaxation": {"source": "a calculated one from the Alexandria database", "space_group": "P4/mmm", "cell": {"a": 4.695, "c": 4.695}, "sites": [["Y", "1a", 0, 0, 0], ["In", "1c", 0.5, 0.5, 0], ["Sn", "2e", 0, 0.5, 0.5]]}}, "notes_on_the_results": {"notes": ["The relaxed crystal is itself among the listed phases, one from Alexandria.", "No lower state came from starting with parallel or opposed spins."]}, "run_times": {"relaxation_and_ground_state": ["The learned potential PET-MAD, first guess at the structure, which DFT may not use (4 atoms): 12 s on 4 vCPUs (AMD EPYC).", "r²SCAN single point, 12 runs: from 6 s (4 atoms, 320 k-points, light settings) to 16 s (8 atoms, 192 k-points, spin-polarised, light settings) on 4 vCPUs (AMD EPYC), summing to 2.0 min.", "r²SCAN relaxation (4 atoms, 360 k-points, 7 steps): 17 s on 4 vCPUs (AMD EPYC).", "r²SCAN relaxation (4 atoms, 2,016 k-points, 7 steps): 16 s on 16 vCPUs (AMD EPYC).", "r²SCAN single point with band energies (4 atoms, 432 k-points, bands at 210 k-points): 9 s on 4 vCPUs (AMD EPYC).", "r²SCAN single point with density of states (4 atoms, 1,372 k-points): 18 s on 4 vCPUs (AMD EPYC).", "r²SCAN+SOC single point with density of states (4 atoms, 1,372 k-points): 14 s on 16 vCPUs (AMD EPYC).", "Together these used 20 vCPU-minutes."]}}